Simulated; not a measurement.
{"material": "amorphous Sb₁₅Se₈₅", "nominal_atomic_percent": {"Sb": 15.0, "Se": 85.0}, "how_its_cells_were_made": "A learned potential (a NEP) cooled 6 melts of about 100 atoms (starting temperature 1200 K) at 0.7 K/ps, under 0.3 GPa, and another, PET-MAD, annealed them. VASP, in r²SCAN+rVV10 without spin, then relaxed each glass's atoms and volume at 0 K. The melts were cooled under a load, which was chosen to bring six trial glasses near their measured densities. So fast a quench leaves more disorder than a real glass has, and the composition may really crystallise or unmix.", "cell": "Number 4 of 6. One cell's values scatter about the glass's.", "atoms_in_the_cell": {"Sb": 14, "Se": 83}, "structure": {"method": "A learned potential's quench, last relaxed in r²SCAN+rVV10 by our DFT code.", "cubic_cell_side_angstrom": 14.336, "positions_angstrom": {"Sb": [[1.56, 10.52, 0.34], [0.26, 2.04, 2.04], [2.52, 8.75, 4.33], [10.47, 7.01, 3.72], [0.87, 13.88, 14.28], [8.49, 9.58, 13.92], [10.18, 8.75, 8.27], [3.72, 2.53, 5.66], [3.56, 4.48, 12.42], [4.76, 9.92, 12.53], [4.79, 7.41, 1.31], [5.85, 10.63, 3.97], [8.01, 11.56, 8.37], [0.97, 6.0, 0.52]], "Se": [[12.71, 5.04, 6.42], [3.4, 4.88, 8.58], [0.64, 6.41, 10.97], [3.02, 2.65, 3.1], [9.01, 5.83, 1.89], [12.97, 5.3, 2.13], [13.5, 0.02, 3.34], [7.1, 12.91, 12.55], [12.29, 11.48, 2.51], [10.89, 3.98, 13.66], [3.46, 9.03, 10.39], [1.46, 12.19, 10.49], [9.05, 6.26, 5.81], [1.29, 1.61, 9.72], [12.29, 6.06, 8.52], [5.24, 13.87, 2.9], [9.52, 9.37, 3.16], [7.09, 1.67, 13.78], [1.21, 1.77, 6.04], [10.67, 0.38, 9.37], [4.81, 0.52, 8.38], [6.37, 2.36, 8.19], [10.89, 3.52, 6.33], [7.59, 9.06, 8.73], [7.11, 4.02, 13.92], [14.15, 3.98, 3.7], [8.52, 0.99, 1.29], [10.64, 6.13, 0.14], [10.58, 11.27, 8.69], [3.05, 7.47, 13.72], [13.52, 9.5, 7.98], [4.65, 9.27, 5.81], [9.27, 1.55, 10.85], [3.24, 6.49, 3.22], [3.42, 5.09, 6.22], [13.47, 4.81, 10.17], [13.87, 7.12, 12.91], [0.54, 3.01, 7.92], [11.98, 2.77, 1.17], [6.87, 11.58, 0.15], [8.19, 1.29, 7.22], [8.24, 3.17, 3.93], [4.75, 2.23, 11.59], [1.4, 3.66, 13.52], [11.82, 0.93, 13.93], [13.92, 11.81, 7.54], [1.47, 9.83, 11.26], [9.57, 12.54, 4.87], [6.69, 8.19, 12.61], [5.17, 6.35, 9.21], [4.86, 1.79, 1.96], [1.64, 12.56, 2.06], [3.4, 13.57, 13.7], [6.74, 6.16, 5.65], [6.38, 4.56, 3.87], [13.52, 8.64, 5.79], [8.57, 4.74, 8.89], [11.42, 0.89, 4.0], [4.16, 9.95, 1.93], [1.02, 7.17, 5.88], [11.71, 11.54, 4.8], [4.93, 4.4, 0.39], [8.28, 10.78, 5.84], [5.75, 11.77, 10.92], [10.05, 13.88, 0.39], [12.23, 9.27, 1.65], [12.44, 13.83, 10.65], [0.21, 8.73, 1.8], [11.7, 1.32, 6.3], [7.29, 8.87, 2.66], [6.75, 5.21, 10.42], [3.78, 13.59, 4.67], [13.9, 11.78, 13.44], [1.72, 11.79, 6.77], [3.03, 12.2, 8.88], [3.43, 0.28, 11.59], [9.64, 11.02, 12.1], [11.44, 9.48, 11.96], [10.59, 7.71, 10.69], [5.24, 13.4, 6.62], [9.93, 3.79, 10.54], [13.79, 1.36, 11.17], [7.54, 1.16, 4.96]]}}, "density": {"method": "The volume that VASP's r²SCAN+rVV10 gave after the learned potential's quench.", "known_error": "It was about 4% under the measured density in 32 chalcogenide glasses and films.", "g_per_cm3": 4.65}, "thermal_conductivity": {"method": "Calculated by the harmonic theory of Allen and Feldman, in r²SCAN+rVV10 without spin, by our plane-wave PAW DFT code. That relaxed the cell's atoms again at its volume, to 0.003 eV/Å, and found its force constants by perturbation theory, at 300 eV and Γ. They were interpolated to 4×4×4 wavevectors, with the long-ranged forces of the Born charges. A mode's diffusivity sums its couplings to the others by the heat flux, and we gave that sum's delta function a Gaussian's standard deviation of 0.34 meV, which is four spacings of the lower half of the modes. The modes have Bose–Einstein statistics, and the structure is frozen at every temperature. Anharmonicity, the long free paths of sound waves, any electrons' heat and a film's interfaces are left out.", "known_error": "It usually reads low, and it failed its check on changes. For about 35 chalcogenide glasses and films at room temperature, it gave a median of about 0.75 of the measured value, and 0.6 to 1.15 for eight in ten. Most bulk selenides read about 0.7, as did Ge₂Sb₂Te₅, the best-measured film, while one laboratory's films and two Te-rich glasses mostly read high. It followed the changes among bulk Ge–Ga–Se glasses, but among like tellurides it did worse than assuming none. Other temperatures are unchecked, and many such glasses soften or crystallise below 600 K.", "at_300_k_w_per_m_k": 0.135, "along_x_y_and_z_at_300_k_w_per_m_k": [0.142, 0.124, 0.139], "by_temperature_w_per_m_k": {"100 K": 0.126, "150 K": 0.131, "200 K": 0.133, "250 K": 0.134, "300 K": 0.135, "400 K": 0.135, "500 K": 0.136, "600 K": 0.136}}, "run_times": ["r²SCAN+rVV10 relaxation, perturbation theory with a field and Allen–Feldman sums in our DFT code (97 atoms): 1,153 s on 16 vCPUs (AMD EPYC)."]}